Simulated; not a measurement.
{"step": "Mo((CH3)3CN)2Cl2* → Mo((CH3)3CN)Cl2* + (CH3)3CN*", "covered_by": "Al*, 25 in the cell, or 14.3 a nm²", "face": "Mo(110)", "about": "Part of a network of reactions for the thermal atomic layer deposition of Mo on itself. The slab was cut from the crystal at rev-vdW-DF2's lattice (a = 3.149 Å), and is 6.7 Å thick, with its lowest 50% of atoms held. In rev-vdW-DF2's tests of this slab with Cl, CO and an adatom, a finer k-mesh than the energies' moved an energy of adsorption by up to 0.03 eV (1.5%), a wider cell (where the site was the same) by 0.02 eV (0.8%), and more held layers by 0.02 eV (0.9%), where the percentages are of those energies' mean size. ", "method": "Plane-wave PAW DFT in our DFT code. rev-vdW-DF2 made the structures and vibrations, from starts that learned potentials proposed, and r²SCAN+rVV10, optB88-vdW and RPBE are single points on those structures. optB88-vdW is close kin to rev-vdW-DF2, so their agreement shows little. RPBE has no dispersion, so it binds large fragments too weakly, to the slab and to each other. A star marks what is adsorbed. Energies are electronic, with no zero-point energy unless they say so. PET-MAD ran with D3 dispersion. The slab is Mo100, with its lowest 50 atoms held, in a cell of 1.75 nm² by 27.5 Å, with a dipole correction. Its k-mesh is 2×2 shifted for structures and 3×3 for energies, which are extrapolated from a Gaussian smearing of 0.2 eV. Each energy had a search for lower electronic states. rev-vdW-DF2's also tested for a magnet, and the other methods have spin only where it found one. In a bond or a structure the slab's atoms are marked (s) and the layer's (l), and z is from the slab's highest atom under the layer alone. Atoms count as bonded within 1.22 times the sum of their covalent radii plus 0.1 Å, and hollows of different stacking aren't told apart. Wavenumbers are with the slab held still, so by the reduced mass the stretch of a bond to one of its atoms is too low, by up to about half where that atom is much the lighter. The layer is held still too, so the stretch of a heavy atom's bond to one of its light atoms can be several times too low. The layer serves as the surface. Its atoms stay near their places in the lowest arrangement found in which all touch the slab, and none of the slab's moves by over about 1.8 Å. Each energy is taken against that layer alone. Whatever the equation names is added to the whole layer. Whether such a layer would form, or last at a process's temperature, isn't tested here. Each reactant and product is at its lowest found, in a cell of its own with the whole layer.", "the_layer_alone_in_rev-vdW-DF2": {"copies_by_their_bonds": {"Al to 3 Mo": 25}, "contacts_of_bonding_length_between_copies": {"Al–Al": 75}}, "search": "The learned potential PET-MAD began 18 scans and 40 guesses with the bonds half made, and refined the lowest. DFT tried 4 of its lowest paths, and a lower one may exist. Moves between sites are taken to be faster than the step.", "known_errors": ["Against 15 barriers of small molecules on Ru, Rh, Ir and NiAl, derived from measurements (three are those of functionals that match molecular beams, one of them RPBE), the mean absolute error was 0.41 eV (46% of the mean size) in rev-vdW-DF2, 0.50 (55%) in r²SCAN+rVV10, 0.35 (39%) in optB88-vdW and 0.16 (18%) in RPBE. On average rev-vdW-DF2 put the 7 from the gas 0.56 eV (77%) too low, the 5 splittings on the surface 0.29 eV (31%) too low and the 3 recombinations 0.28 eV (22%) too high. In rev-vdW-DF2, 29 differences between them of over 0.2 eV (0.87 on average) were 58% off, and 86% had the right sign. So rev-vdW-DF2 missed our pass mark (0.2 eV and 25%, with differences under 50% off and 85% right in sign). RPBE met it. Trends between faces are barely tested. No measured case had a halogen, a precursor or a large ligand, or was on Mo or a silicide.", "In all 26 whole reactions that were checked against tabulated enthalpies (of metal halides, carbonyls and RuO₄), all four methods put the way from the gaseous precursor to the film too far uphill, by a mean 1.6 to 1.9 eV a molecule (47% to 57% of the mean size). Their spread doesn't show this error, and how it's shared among the steps is unknown.", "That check is of clean faces. Among spectators only two values were checked, water's binding among O on Ru and CO's barrier to burning among O on Rh (with 0.44 of a layer, against the measured 0.5), and the mean absolute error was 0.18 eV (20% of the mean size) in rev-vdW-DF2, 0.33 (37%) in r²SCAN+rVV10, 0.18 (21%) in optB88-vdW and 0.27 (30%) in RPBE. These are too few for a pass.", "A lower arrangement may exist. A fragment that is no step's reactant has seldom had such a start.", "Of 161 random states and tops on covered faces, a search twice as long from another seed found one lower by over 0.1 eV for 29 (18%), by 1.12 eV at most, and only a higher one for 25. It found one for 1 of the 2 that had none.", "In 14 random cases with no spin in the narrower cells, VASP's r²SCAN+rVV10 gave the saddles' heights over their two ends within 0.008 eV of this program's on average (1.0% of their mean size), and 0.04 eV at worst."], "outcome": "On the lowest proposed path DFT couldn't converge this step's saddle, so the barrier is only an estimate, which may be too high or too low. The top is no stationary point: DFT relaxed it with its reacting coordinates held where PET-MAD's path was highest, and with springs on any other bond within the adsorbate that was about to part. ", "top_above_the_reactants_eV": {"clean": {"rev-vdW-DF2": 0.43, "r²SCAN+rVV10": 0.47, "optB88-vdW": 0.45, "RPBE": 0.76}}, "top_above_the_free_molecule_eV": {"clean": {"rev-vdW-DF2": -5.1, "r²SCAN+rVV10": -5.66, "optB88-vdW": -5.09, "RPBE": -1.57}}, "in_rev-vdW-DF2": {"apart": {"Mo((CH3)3CN)2Cl2*": "Mo to 3 Al; N to 2 Al; Cl to 1 Al (×2)"}, "at_the_top": {"bonds_to_the_slab_Å": {"Mo1–Al(l)": [2.52, 2.7, 2.86], "N15–Al(l)": [1.93], "N29–Al(l)": [1.89, 1.91], "Cl30–Al(l)": [2.54]}, "own_bonds_Å": {"C2–C6": 1.53, "C6–C7": 1.54, "C6–C11": 1.53, "Mo1–N15": 1.86, "C6–N15": 1.5, "C16–C20": 1.54, "C20–C21": 1.54, "C20–C25": 1.53, "C20–N29": 1.49, "Mo1–Cl30": 2.52, "Mo1–Cl31": 2.37}, "bader_charge_e": -3.59, "bader_charges_e": {"Mo1": 0.26, "C2": 0.01, "C6": 0.33, "C7": -0.02, "C11": 0.01, "N15": -1.32, "C16": 0.0, "C20": 0.36, "C21": 0.01, "C25": 0.01, "N29": -1.77, "Cl30": -0.74, "Cl31": -0.61}, "work_function_eV": {"the_layer_alone": 4.58, "with_it": 4.04}, "moment_of_the_cell_μB": 0.48, "wavenumbers_cm-1": "99i 45 50 53 67 68 79 91 108 117 127 139 160 182 189 212 221 227 231 249 266 269 281 289 308 325 336 348 364 388 392 431 474 486 500 573 672 767 777 881 888 895 897 902 920 923 927 1000 1000 1006 1007 1140 1150 1180 1194 1198 1198 1332 1336 1339 1339 1366 1367 1404 1414 1415 1419 1420 1425 1435 1437 1443 1445 1448 1457 2856 2907 2920 2922 2925 2930 2959 2973 2985 2989 2991 2992 2994 3004 3005 3011 3012 3036"}}, "doubts": ["Some of these results are doubtful; see the notes after them."], "notes_on_the_results": {"doubts": ["In rev-vdW-DF2 1 of 4 starts of Mo((CH3)3CN)2Cl2* didn't stay as they were. The lowest of those became Mo((CH3)3CN)2Cl* + Cl*, 0.16 eV below the given state, which may be short-lived.", "On PET-MAD 66 of 112 starts of Mo((CH3)3CN)2Cl2* broke up, so it may split as it lands. Its state is only the lowest that stayed whole.", "In rev-vdW-DF2 1 of 5 starts of Mo((CH3)3CN)2Cl2* on the clean face didn't stay as they were. The lowest of those became Mo((CH3)3CN)2Cl* + Cl*, 0.01 eV below the given state, which may be short-lived.", "On PET-MAD 58 of 112 starts of Mo((CH3)3CN)2Cl2* on the clean face broke up, so it may split as it lands. Its state is only the lowest that stayed whole."]}, "run_times": ["a search for a fragment's layers with the learned potential PET-MAD (129 atoms): 884 s on 16 vCPUs (AMD EPYC).", "anneals by molecular dynamics, and relaxations with a learned potential, and not DFT (125 atoms): 42 s on one shared H100.", "relaxations with a learned potential, and not DFT (125 atoms): 1 s on one shared H100.", "rev-vdW-DF2 relaxation of a slab in our DFT code (125 atoms): 83 s on 16 vCPUs (AMD EPYC).", "rev-vdW-DF2 single point on a slab in our DFT code, with a search for lower electronic states, 2 runs (125 atoms): 59 to 883 s each on 16 vCPUs (AMD EPYC, Intel Xeon).", "a search for a fragment's poses with the learned potential PET-MAD (156 atoms): 2,938 s on 16 vCPUs (AMD EPYC).", "a search for a step's saddles with the learned potential PET-MAD (156 atoms): 2,906 s on 16 vCPUs (AMD EPYC).", "a run of our DFT code that needed more memory, 2 runs (125 to 156 atoms): 288 to 9,662 s each on 16 vCPUs (AMD EPYC, Intel Xeon).", "rev-vdW-DF2 search for a saddle and its ends in our DFT code, with the learned potential PET-MAD choosing the steps (156 atoms): 25,589 s on 32 vCPUs (Intel Xeon).", "rev-vdW-DF2 single point on a slab in our DFT code, with a search for lower electronic states, 2 runs (125 to 156 atoms): 355 to 649 s each on 32 vCPUs (AMD EPYC, Intel Xeon).", "r²SCAN+rVV10 single point on a slab in our DFT code, with a search for lower electronic states (125 atoms): 378 s on 16 vCPUs (AMD EPYC).", "optB88-vdW single point on a slab in our DFT code, with a search for lower electronic states (125 atoms): 127 s on 16 vCPUs (AMD EPYC).", "RPBE single point on a slab in our DFT code, with a search for lower electronic states (125 atoms): 136 s on 16 vCPUs (Intel Xeon).", "r²SCAN+rVV10 single point on a slab in our DFT code, with a search for lower electronic states (156 atoms): 576 s on 32 vCPUs (Intel Xeon).", "optB88-vdW single point on a slab in our DFT code, with a search for lower electronic states (156 atoms): 552 s on 32 vCPUs (Intel Xeon).", "RPBE single point on a slab in our DFT code, with a search for lower electronic states (156 atoms): 323 s on 32 vCPUs (Intel Xeon).", "rev-vdW-DF2 force constants of an adsorbate by finite differences in our DFT code, 5 runs (156 atoms): 3,064 to 11,430 s each on 16 vCPUs (Intel Xeon).", "a run for force constants in our DFT code, with no result as it ran out of memory: 1,074 s on 16 vCPUs (AMD EPYC).", "rev-vdW-DF2 force constants of an adsorbate by finite differences in our DFT code (156 atoms): 1,812 s on 32 vCPUs (Intel Xeon)."]}